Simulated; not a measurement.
{"formula": "Au8Ga", "space_group": "I4/mmm", "property": "electric field gradients and quadrupole couplings", "method": {"name": "r²SCAN", "program": "dft", "known_error": "These runs use's own PAW data, which differ from the ground state's."}, "notes": ["The gradients are for atoms at rest. Vzz is the tensor's principal value of largest size. A coupling is the size of eQVzz/h, for the isotope's tabulated quadrupole moment Q (Stone, IAEA, INDC(NDS)-0833, 2021). A site's number counts its element's sites in the structure's order.", "Spin–orbit coupling is left out, which can move the gradients at and beside Au. In our tests it moved some heavy elements' by next to nothing, and Bi's in Bi₂Se₃ by over half."], "caution": "Some of these results are doubtful; see the notes after them.", "values": {"sites": {"Au1": {"Vzz_1e21_V_per_m2": -7.13, "asymmetry": 0.09, "Vzz_axis": "at right angles to c", "isotope": "197Au", "quadrupole_coupling_size_MHz": 94.3, "highest_NQR_line_MHz": 47.2}, "Au2": {"Vzz_1e21_V_per_m2": 5.43, "asymmetry": 0.39, "Vzz_axis": "at right angles to c (along its bonds to Au and Ga)", "isotope": "197Au", "quadrupole_coupling_size_MHz": 71.8, "highest_NQR_line_MHz": 36.8}, "Ga": {"Vzz_1e21_V_per_m2": 0.09, "asymmetry": 0.0, "isotope": "69Ga", "quadrupole_coupling_size_MHz": 0.355, "highest_NQR_line_MHz": 0.177}}}, "structure": {"cell": {"a": 8.718, "c": 4.108}, "sites": [["Au", "8h", 0.3366, 0.3366, 0], ["Au", "8i", 0.3303, 0, 0], ["Ga", "2a", 0, 0, 0]], "relaxed_in": "r²SCAN", "starting_structure": "a guess, made by putting other elements into a known structure and scaling its cell"}, "ground_state": {"method": "r²SCAN", "program": "dft", "energy_above_hull_meV_per_atom": 36, "magnetic_order": "none"}, "notes_on_the_results": {"notes": ["By Löwdin's projections in the DFT code, Au1's d orbitals hold 9.74 electrons, and dxy + dx²−y² − (dxz + dyz)/2 − dz² is −0.02, with z along the axis of Vzz; Au2's d orbitals hold 9.76 electrons, and dxy + dx²−y² − (dxz + dyz)/2 − dz² is +0.02, with z along the axis of Vzz. These counts move charge from anions to cations, so they compare only between sites with like neighbours, and to about 0.03 electron. A positive imbalance makes Vzz more positive, but uneven p orbitals, which aren't counted, often outweigh it.", "The gradient at Au1 and Au2 is less sure than the known error says. Those of linear gold(I) were 11 to 38% too small, and those of square-planar gold(III) up to 1.9 mm/s off, most of all where the measured one is near zero.", "At Ga, a coarser mesh of k-points may change the gradient by up to a quarter, or by 0.04 × 10²¹ V/m² where it is small."]}, "run_times": {"this_property": ["r²SCAN single point with electric field gradients (9 atoms, 2,560 k-points): 89 s on 4 vCPUs (Intel Xeon).", "r²SCAN single point with electric field gradients on a coarser k-mesh as a check (9 atoms, 1,296 k-points): 48 s on 4 vCPUs (Intel Xeon).", "r²SCAN single point (9 atoms, 648 k-points): 44 s on 4 vCPUs (Intel Xeon).", "Together these used 12 vCPU-minutes."]}}